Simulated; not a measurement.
{"formula": "PdH", "space_group": "Fm-3m", "property": "relaxed structure and ground state", "method": {"name": "OFR2", "program": "VASP 6.6.1", "in_general": "The crystal is relaxed with density functional theory in VASP, a plane-wave PAW code, using OFR2, a meta-GGA functional that takes the density's Laplacian in place of the orbitals' kinetic energy, with spin. DFT starts from a learned potential's guess (PET-MAD or PET-OMat) where that lies near the starting structure, and from the starting structure too where the guess goes far. A few collinear magnetic orders are tried wherever a moment survives, and the relaxation keeps the starting symmetry unless such an order lowers it. All this is at 0 K, for perfectly ordered crystals, without zero-point energy, spin–orbit coupling, a Hubbard U or long-range dispersion forces. VASP gives the energies, forces and stresses, and our own optimiser moves the atoms and the cell, with the stress corrected for the finite cutoff. In our tests 14 of 17 magnets with up to four atoms gave a result, for 4 to 38 core-hours each, and most larger ones hadn't after three hours on 16 CPUs. Its stress missed its energy's slope by enough to move the volumes of elemental H, Mn and Fe by 4 to 5%, and its forces on Zr were noisy by up to 0.08 eV/Å. Two elements that it doesn't take here converged in it to energies that seem too low by over 0.1 eV per atom, and a compound could do the same.", "caveats": ["In our tests this functional took one or more elements, which it isn't run on, to energies that seem too low by over 0.1 eV per atom. A compound could do the same."]}, "values": {"volume_Å3_per_atom": 8.5, "density_g_per_cm3": 10.5, "formation_energy_eV_per_atom": -0.081, "band_gap_eV": 0.0, "magnetic_order": "none"}, "structure": {"cell": {"a": 4.081}, "sites": [["Pd", "4a", 0, 0, 0], ["H", "4b", 0.5, 0.5, 0.5]], "relaxed_in": "OFR2", "starting_structure": "a measured one from the Crystallography Open Database", "before_relaxation": {"space_group": "Fm-3m", "cell": {"a": 4.085}, "sites": [["Pd", "4a", 0, 0, 0], ["H", "4b", 0.5, 0.5, 0.5]]}}, "measured": ["Measured at an unlisted temperature: a = 4.085 Å (Schirber and Morosin, Physical Review B 12, 117, 1975; COD 1539199). The relaxed volume is 0.3% smaller."], "notes_on_the_results": {"notes": ["Relaxed PdH: space group Fm-3m, 2 atoms in the primitive cell, 8.50 Å³ per atom, 10.50 g/cm³", "Neighbours: Pd has 6 H at 2.04 Å and 12 Pd at 2.89 Å [PdH₆ octahedron]. H has 6 Pd at 2.04 Å.", "Formation energy: −0.081 eV per atom, from fcc Pd (space group Fm-3m, ferromagnetic in OFR2, unlike the real metal) and H₂ molecules.", "Magnetism: no moments. No lower state came from starting with parallel spins.", "Band gap (OFR2): none, so it is a metal. The density of states at the Fermi level, averaged over about 0.1 eV, is 0.24 per eV per atom."]}, "run_times": {"this_calculation": ["VASP, OFR2 single point, 3 runs (2 atoms, light settings): from 17 s (7×7×7 k-mesh, spin-polarised) to 32 s (13×13×13 k-mesh, spin-polarised) on 4 vCPUs, summing to 67 s.", "The learned potential PET-OMat, finite-difference Hessian to precondition DFT's relaxation, 2 runs (2 atoms): 8 to 9 s each on 4 vCPUs.", "VASP, OFR2 relaxation, 2 runs (2 atoms): 49 s (14×14×14 k-mesh, 2 steps) and 95 s (18×18×18 k-mesh, 3 steps) on 4 vCPUs (AMD EPYC).", "VASP, OFR2 single point with band energies (2 atoms, 14×14×14 k-mesh, bands at 199 k-points): 47 s on 4 vCPUs (AMD EPYC).", "Together these used 18 vCPU-minutes."]}}